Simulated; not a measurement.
{"formula": "Ba3MnNb2O9", "space_group": "P-3m1", "property": "effective masses", "method": {"name": "r²SCAN+U without spin–orbit coupling or phonons, as the bare bands' conductivity masses, averaged over each edge's carriers at 300 K", "program": "The DFT code and BoltzTraP2 26.3.1", "known_error": "We have no test on magnets, whose masses depend strongly on the functional and the U."}, "notes": ["A carrier's mass is the harmonic mean over directions.", "The distance to the next band is the least at one k-point, among the states within 0.1 eV of the edge.", "The masses are averaged over magnetic domains.", "The moments are held in their order, which a real crystal may have lost at 300 K. Another order, even of nearly the same energy, can halve or double a heavy mass.", "These masses can depend strongly on the U, and with the same U two codes differed by a quarter in one of our tests. Real carriers in such a crystal may hop as small polarons, which are left out.", "The remaining notes are on the crystal's structure and ground state.", "In our tests on oxides of divalent Mn or Ni, the gap in r²SCAN with a U was mostly too narrow, by up to 1.8 eV.", "r²SCAN+U can choose the wrong magnetic order, or give one to a crystal that really has none."], "values": {"electron_mass_mₑ": 0.88, "electron_masses_by_direction_mₑ": {"in the ab plane": 0.85, "along c": 0.96}, "electron_density_of_states_mass_mₑ": 1.6, "effective_density_of_conduction_states_at_300_K_per_cm3": 5.1e+19, "distance_to_the_next_conduction_band_of_its_spin_eV": 0.09, "hole_mass_mₑ": 1.6, "hole_masses_by_direction_mₑ": {"in the ab plane": 1.4, "along c": 1.9}, "hole_density_of_states_mass_mₑ": 4.6, "effective_density_of_valence_states_at_300_K_per_cm3": 2.5e+20, "distance_to_the_next_valence_band_of_its_spin_eV": 0.02}, "structure": {"cell": {"a": 5.831, "c": 7.169}, "sites": [["Ba", "1a", 0, 0, 0], ["Ba", "2d", "1/3", "2/3", 0.3338], ["Mn", "1b", 0, 0, 0.5], ["Nb", "2d", "1/3", "2/3", 0.8252], ["O", "3e", 0.5, 0, 0], ["O", "6i", 0.1739, 0.8261, 0.6791]], "relaxed_in": "r²SCAN+U (U = 1.7 eV on Mn)", "starting_structure": "a measured one from the Crystallography Open Database"}, "ground_state": {"method": "r²SCAN+U", "program": "dft", "energy_above_hull_meV_per_atom": 0, "magnetic_order": "antiferromagnetic"}, "notes_on_the_results": {"notes": ["The magnetic cell is twice as large as the crystal's primitive cell. That folds the bands, so the next band can be the same one, brought from another wavevector."]}, "run_times": {"this_property": ["r²SCAN+U single point with band energies, 6 runs (30 atoms, 144 k-points, spin-polarised): from 27 s (bands at 1 k-point) to 3.9 min (bands at 320 k-points) on 16 vCPUs, summing to 12 min.", "BoltzTraP2, band interpolation and Boltzmann transport (30 atoms, 12 bands, 537 irreducible k-points): 5 s on 4 vCPUs (Intel Xeon).", "Together these used 3.1 vCPU-hours."]}}